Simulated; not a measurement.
{"what": "The least recoil energy that knocks AlBr off a surface, as in sputtering and in the ion step of plasma atomic layer etching", "surface": "bare Al(111), then modified (added Br: 3 in the cell, or 3.6 per nm²)", "kick": "It's given to the group AlBr, led by its Al, with ligands that it shared with its neighbours, along the outward normal. All its atoms get the same velocity, whereas a real collision usually hits one. Of a recoil of the Al alone, only 25% would be the motion of the group as a whole, so its threshold could be quite different.", "series": "Other records change the material, its ending, the modifier, its coverage, the kicked atoms or the angle.", "method": "Born–Oppenheimer molecular dynamics in plane-wave PAW DFT, with r²SCAN in VASP, a cutoff of 400 eV and no dipole correction. It has a shifted 2×2 mesh, Gaussian smearing of 0.2 eV, whose free energy it follows, and the PAW files Al and Br.", "search": "The kicked atoms are given one common velocity, and the rest start still, at 0 K. Velocity Verlet moves them on VASP's forces, with no thermostat and a time step that keeps each move under about 0.1 Å. As bonds stretch, the electrons are solved again from spin-polarised starts, and a lower state is taken. A trial near the threshold then goes back to about where that state became the lower. The energy that it still gains is added to the outward motion of the kicked atoms and their ligands. A trial ends once the leading atom has turned back, or has come clear, with whatever it carries, by 2.5 Å more than the covalent radii's sum and at least 4 Å, or by 0.8 Å less once it's over the whole slab and pulled by under 0.2 eV/Å. One that does neither in 1.6 ps or 700 steps, or that nears the slab's next image, counts as not leaving. One that is clear counts as leaving if it has energy to spare. That is its kinetic energy along the normal, less the binding that remains and the numerical drift of the total energy, of which a hot molecule, or one with atoms that weren't kicked, is charged only its rise's share. The binding comes from the slab and the fragment calculated apart, each neutral and as it stands. Kicks are tried until one that takes it off and one that doesn't lie within 6%. That assumes that a stronger kick never does less, which can fail where the atom runs into others or can take them with it. Where that seemed likely, a weaker kick was tried too.", "limits": "This is one site and one direction, and counts only the first flight. What leaves is taken to be neutral, and the electrons stay in their lowest state that was found. Their total spin is free to change, which a real flight may be too quick for, and would then cost more. There are no vibrations, which would spread the threshold, and no spin–orbit coupling, which would lower it for a heavy open-shell atom. It isn't the ion energy at which sputtering begins, since an ion passes on only part of its energy, and that has to be turned outwards.", "check_against_measurements": "Three thresholds in r²SCAN were checked against electron-beam damage. A threshold's largest part is the energy to free an atom, which was checked by 24 elements' cohesive energies, without zero-point or spin–orbit terms. In r²SCAN those are a mean of 0.36 eV (6%) off, and the differences between elements 0.51 eV (25%), of which 94% have the right sign. The three thresholds meet the marks that were set beforehand, but those differences miss theirs, of 20%, so a comparison between elemental solids is rough. Al's own cohesive energy is 3.61 eV, 6.5% over the measured one (Kittel, 2005). Its bonds to other elements weren't checked.", "slab": "Al₆₀Br₃, over 83 Å². The slab was cut from the bulk crystal, with 5 atomic layers. The lowest 2 are held at the bulk's places. The modified layer is the lowest, in r²SCAN+rVV10 in our DFT code, of those that learned potentials proposed after 7,288 trial structures. A plasma leaves a layer that is less ordered, and often thicker. Its lattice is r²SCAN+rVV10's, from our DFT code. Its free atoms were relaxed in r²SCAN in VASP, to a largest force of 0.04 eV/Å.", "threshold_in_r²SCAN": {"eV": 3.13, "between_eV": [3.11, 3.212], "found": "where the spare energy vanishes, by interpolation", "the_Al_leaves_just_above_it_as": "AlBr", "ratio_to_the_frozen_removal_energy": 1.15}, "the_kicked_atoms": {"about": "In r²SCAN, before the kick. Bonds are judged by distance, up to 1.25 times the covalent radii's sum, but none is counted between a compound's cations, and only one for an H on a non-metal. Bader's charges scatter by about 0.1 e between like atoms.", "kicked_mass_Da": 106.9, "depth_of_the_Al_under_the_highest_atom_Å": 2.66, "bonds_to_the_rest_Å": {"Al–Al": [2.75, 2.79, 2.81, 2.87, 2.88, 2.9, 2.92, 2.94, 2.95], "Br–Al": [2.62]}, "bonds_within_the_group_Å": {"Al–Br": [2.61]}, "Bader_charges_e": {"the_kicked_Al": 0.41, "the_whole_group": -0.38, "mean_of_the_atoms_that_hold_it": {"Al": 0.08}}}, "frozen_removal_energy": {"about": "The energy to take the kicked atoms far away with every atom frozen, theirs and the slab's, as single points on the r²SCAN structure. The slab and the free atoms are each neutral, and each the lowest that a few starting spins led to. The other methods start from r²SCAN's electronic states, and only rVV10 has long-range dispersion. Nothing relaxes, so it's more than a desorption energy.", "eV": {"r²SCAN": 2.72, "r²SCAN+rVV10": 3.02, "PBEsol": 2.92, "RPBE": 1.96}, "the_methods": "agree that it costs energy", "spread_eV": 1.05, "spread_%_of_r²SCAN's": 38.7, "moments_in_r²SCAN_μB": {"free AlBr": 0, "the slab that is left": 0.08}}, "trials_in_r²SCAN": [{"kick_eV": 3.11, "outcome": "AlBr comes clear, but would fall back", "after_fs": 437, "steps_calculated": 115, "highest_rise_of_the_group's_centre_Å": 3.91, "kinetic_energy_along_the_normal_eV": 0.04, "binding_that_remains_eV": 0.07, "spare_eV": -0.02, "drift_of_the_total_energy_%_of_the_kick": -0.4}, {"kick_eV": 3.212, "outcome": "AlBr leaves", "after_fs": 386, "steps_calculated": 102, "highest_rise_of_the_group's_centre_Å": 4.06, "kinetic_energy_along_the_normal_eV": 0.1, "binding_that_remains_eV": 0.02, "spare_eV": 0.1, "drift_of_the_total_energy_%_of_the_kick": -0.6}, {"kick_eV": 3.334, "outcome": "AlBr leaves", "after_fs": 373, "steps_calculated": 99, "highest_rise_of_the_group's_centre_Å": 4.28, "kinetic_energy_along_the_normal_eV": 0.18, "binding_that_remains_eV": 0.03, "spare_eV": 0.17, "drift_of_the_total_energy_%_of_the_kick": -0.6}, {"kick_eV": 3.552, "outcome": "AlBr leaves", "after_fs": 350, "steps_calculated": 94, "highest_rise_of_the_group's_centre_Å": 4.58, "kinetic_energy_along_the_normal_eV": 0.34, "binding_that_remains_eV": 0.07, "spare_eV": 0.29, "drift_of_the_total_energy_%_of_the_kick": -0.6}, {"kick_eV": 4.107, "outcome": "AlBr leaves", "after_fs": 276, "steps_calculated": 79, "highest_rise_of_the_group's_centre_Å": 4.71, "kinetic_energy_along_the_normal_eV": 0.8, "binding_that_remains_eV": 0.02, "spare_eV": 0.83, "drift_of_the_total_energy_%_of_the_kick": -1.1}], "the_slowest_flight_that_left": {"about": "In r²SCAN, after the kick of 3.212 eV. The rise, the kinetic energy and the pull are along the normal, for the centre of mass of the kicked atoms with any ligands that hung on them, less any that have broken away. Their moment is that within the PAW spheres, which hold only part of it.", "columns": ["fs", "rise_Å", "kinetic_energy_eV", "the_cell's_potential_energy_eV", "pull_back_eV_per_Å", "moment_μB"], "rows": [[23.01, 0.54, 2.92, 0.26, 0.76, 0.0], [44.76, 1.03, 2.55, 0.48, 0.78, 0.0], [70.07, 1.54, 2.05, 0.85, 1.17, 0.0], [97.34, 2.03, 1.43, 1.23, 1.31, 0.0], [132.4, 2.52, 0.81, 1.9, 1.19, 0.0], [183.05, 3.01, 0.34, 2.25, 0.6, 0.0], [260.97, 3.5, 0.14, 2.57, 0.27, 0.0], [373.94, 4.01, 0.1, 2.51, 0.01, 0.0]], "hardest_pull_eV_per_Å": 1.38, "at_a_rise_of_Å": 1.96, "as_AlBr_comes_clear": {"angle_from_the_normal_deg": 23, "kinetic_energy_of_its_sideways_motion_eV": 0.02, "kinetic_energy_of_its_rotation_and_vibration_eV": 0.13, "kinetic_energy_of_the_slab_eV": 0.31, "largest_move_of_an_atom_of_the_slab_Å": 0.44}}, "tests_of_the_method": {"The frozen removal energy in r²SCAN on a shifted 4×4 mesh": {"eV": 2.83, "difference_eV": 0.11, "difference_%": 4.1}}, "structure": {"about": "In Å, with atoms counted from 0.", "cell": [[9.77, 0.0, 0.0], [-4.885, 8.461, 0.0], [0.0, 0.0, 26.0]], "symbols": ["Al", "Al", "Al", "Al", "Al", "Al", "Al", "Al", "Al", "Al", "Al", "Al", "Al", "Al", "Al", "Al", "Al", "Al", "Al", "Al", "Al", "Al", "Al", "Al", "Al", "Al", "Al", "Al", "Al", "Al", "Al", "Al", "Al", "Al", "Al", "Al", "Al", "Al", "Al", "Al", "Al", "Al", "Al", "Al", "Al", "Al", "Al", "Al", "Al", "Al", "Al", "Al", "Al", "Al", "Al", "Al", "Al", "Al", "Al", "Al", "Br", "Br", "Br"], "positions": [[-1.628, 2.82, 2.0], [-1.628, 5.64, 2.0], [-4.071, 7.051, 2.0], [0.814, 1.41, 2.0], [0.814, 4.23, 2.0], [3.256, 0.0, 2.0], [3.256, 2.82, 2.0], [3.256, 5.64, 2.0], [0.814, 7.051, 2.0], [5.699, 1.41, 2.0], [5.699, 4.23, 2.0], [8.141, 0.0, 2.0], [-0.814, 1.41, 4.303], [-0.814, 4.23, 4.303], [-3.256, 5.64, 4.303], [1.628, 0.0, 4.303], [1.628, 2.82, 4.303], [-0.814, 7.051, 4.303], [4.071, 1.41, 4.303], [4.071, 4.23, 4.303], [1.628, 5.64, 4.303], [6.513, 0.0, 4.303], [6.513, 2.82, 4.303], [4.071, 7.051, 4.303], [-0.018, -0.019, 6.684], [-0.022, 2.806, 6.659], [-2.456, 4.22, 6.679], [-2.465, 7.026, 6.653], [2.434, 1.401, 6.677], [-0.028, 5.624, 6.675], [4.872, -0.007, 6.645], [4.873, 2.802, 6.691], [2.444, 4.202, 6.655], [2.436, 7.034, 6.659], [7.312, 1.395, 6.657], [4.867, 5.624, 6.669], [-4.09, 7.009, 9.031], [0.791, 1.394, 8.992], [-1.631, 2.803, 9.022], [-1.644, 5.649, 9.102], [3.253, -0.032, 8.998], [0.82, 4.192, 8.992], [0.803, 7.057, 8.991], [5.714, 1.363, 9.051], [3.245, 2.812, 9.102], [3.263, 5.608, 9.027], [8.117, -0.022, 9.065], [5.69, 4.212, 9.034], [-3.277, 5.609, 11.494], [1.615, 2.803, 11.454], [-0.82, 1.419, 11.376], [-0.777, 4.181, 11.305], [-0.798, 7.063, 11.464], [4.11, 4.239, 11.492], [1.59, 5.715, 11.256], [6.533, 0.02, 11.801], [4.092, 1.341, 11.304], [11.364, 0.061, 11.279], [4.08, 7.036, 11.362], [6.529, 2.823, 11.364], [2.821, 3.638, 13.657], [-2.082, 6.436, 13.664], [1.644, 8.429, 14.152]], "held_atoms": [0, 1, 2, 3, 4, 5, 6, 7, 8, 9, 10, 11, 12, 13, 14, 15, 16, 17, 18, 19, 20, 21, 22, 23], "kicked_atoms": [48, 61], "direction_of_the_kick": [0, 0, 1], "moves_of_over_0.2_Å_by_the_end_of_the_trial_at_3.212_eV": {"Al 48": [2.27, 0.87, 5.21], "Al 49": [0.14, 0.11, 0.31], "Al 52": [0.1, 0.03, -0.31], "Al 55": [0.08, 0.05, 0.25], "Br 60": [-0.31, -0.08, 0.3], "Br 61": [-0.9, -0.66, 3.67], "Br 62": [0.11, 0.08, 0.22]}}, "run_times": ["r²SCAN relaxation in VASP (63 atoms): 605 s on 32 vCPUs (AMD EPYC).", "single point in VASP (r²SCAN), 9 runs (61 to 63 atoms): 188 to 660 s each on 32 vCPUs (AMD EPYC, Intel Xeon).", "single points of a free atom or molecule in VASP, in several spin states (r²SCAN), 6 runs (2 atoms): 46 to 74 s each on 16 vCPUs (AMD EPYC, Intel Xeon).", "a leg of a r²SCAN trajectory in VASP, 7 runs (63 atoms): 2,310 to 5,781 s each on 32 vCPUs (AMD EPYC, Intel Xeon).", "single points in VASP (r²SCAN, r²SCAN+rVV10, PBEsol, RPBE), 2 runs (61 to 63 atoms): 166 to 196 s each on 32 vCPUs (AMD EPYC, Intel Xeon).", "single points of a free atom or molecule in VASP, in several spin states (r²SCAN, r²SCAN+rVV10, PBEsol, RPBE) (2 atoms): 70 s on 16 vCPUs (Intel Xeon).", "r²SCAN single point in VASP, with Bader's charges by critic2 (63 atoms): 268 s on 32 vCPUs (AMD EPYC)."]}